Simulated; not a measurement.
{"formula": "LiScPdAl", "space_group": "F-43m", "property": "plasma frequency and Fermi velocity", "method": {"name": "r²SCAN", "program": "The DFT code and BoltzTraP2 26.3.1", "known_error": "In our tests on 28 metals, its plasma frequencies missed the measured ones by 13% in the median and were mostly too high, most of all in the magnets Fe and FeSn, at 1.7 and 2.6 times the measured."}, "notes": ["BoltzTraP2 interpolated the bands from 286 irreducible k-points. The sums over the Fermi surface are at 300 K, without spin–orbit coupling. The plasma frequency is Drude's, unscreened. All electrons are taken to have one mean free path λ, which isn't calculated. Correlations that make electrons heavier are left out."], "values": {"plasma_frequency_eV": 4.02, "rms_fermi_velocity_1e5_m_per_s": 3.64, "resistivity_times_mean_free_path_1e-16_ohm_m2": 11.6}, "structure": {"cell": {"a": 6.347}, "sites": [["Li", "4a", 0, 0, 0], ["Sc", "4c", 0.25, 0.25, 0.25], ["Pd", "4b", 0.5, 0.5, 0.5], ["Al", "4d", 0.75, 0.75, 0.75]], "relaxed_in": "r²SCAN", "starting_structure": "a calculated one from the Open Quantum Materials Database"}, "ground_state": {"method": "r²SCAN", "program": "dft", "energy_above_hull_meV_per_atom": 0, "magnetic_order": "none"}, "notes_on_the_results": {"notes": ["On their own k-mesh, these sums have 0.75 states per eV and atom at the Fermi level."]}, "run_times": {"this_property": ["r²SCAN single point with band energies, 5 runs (4 atoms, 9×9×9 k-mesh): from 8 s (bands at 56 k-points) to 14 s (bands at 320 k-points) on 4 vCPUs (Intel Xeon), summing to 53 s.", "BoltzTraP2, band interpolation and Boltzmann transport, 3 runs (4 atoms, 3 bands): from 4 s (120 irreducible k-points) to 7 s (286 irreducible k-points) on 4 vCPUs, summing to 16 s.", "Together these used 4.6 vCPU-minutes."]}}